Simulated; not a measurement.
{"formula": "Ag2SeO4", "space_group": "Fddd", "property": "core-level shift in X-ray photoemission", "of": {"line": "Se 3d", "reference": "2H-NbSe₂, in space group 194"}, "method": {"name": "r²SCAN without spin–orbit coupling, with a core electron taken out of one atom in a supercell of 42 atoms, and the valence electrons relaxed (ΔSCF). Our own script subtracts the reference crystal's result", "program": "VASP 6.6.1, with our DFT code and pydefect 0.10.1 for a charged supercell's images", "known_error": "In our tests on 16 lines of oxides with a gap, 11 shifts were 0.4 to 1.5 eV above the measured ones, by 1.1 on average, and the others, which were Ti's and those of the narrow-gap Bi₂O₂Se, were up to 0.8 below them."}, "notes": ["The hole leaves the supercell charged. The screening part includes a correction of +0.62 eV for its periodic images, with the electrons' permittivity of 3.8 to 4.0 that our DFT code gives in r²SCAN.", "Where Se is bonded to oxygen or fluorine, as here, its line is less sure than usual. In our tests on oxides, a second code's shifts differed from VASP's by 0.3 to 0.5 eV.", "Counted from the valence band's top, as the known error's measurements of such crystals are too, a shift tells as much of that top as of the atom's charge. Counted from the Fermi level, as most spectra are, the line would lie higher by up to that top's real distance from the conduction band. The top is r²SCAN's, whose error differs between kinds of state, so a small shift between two crystals with unlike tops may be the functional's.", "A positive shift is a higher binding energy than the reference's. The initial-state part is from the level's depth in the ground state, and the screening part is positive where the hole is screened less well than in the reference. Satellites, vibrations and surfaces are left out.", "The level's depth is from the crystal's own cell, and the screening part from two runs of the supercell with the same settings, with the hole and without. There the hole's atom is a species of its own, and the others may have softer PAW files.", "The reference was calculated at its measured structure.", "The remaining notes are on the crystal's structure and ground state.", "r²SCAN puts Cu's and Ag's filled d levels too high, so such a compound's gap is typically 0.8 to 1.5 eV too narrow, and can close."], "caution": "The crystal's structure or ground state is in some doubt; see the notes after the results.", "structure": {"origin_choice": 2, "cell": {"a": 5.818, "b": 11.063, "c": 12.824}, "sites": [["Ag", "16f", 0.125, 0.427, 0.125], ["Se", "8a", 0.125, 0.125, 0.125], ["O", "32h", 0.0347, 0.2856, 0.4492]], "relaxed_in": "r²SCAN", "starting_structure": "a measured one from the Crystallography Open Database"}, "values": {"binding_energy_from_the_valence_band_top_eV": 58.16, "binding_energy_shift_eV": 5.06, "initial_state_part_eV": 3.77, "screening_part_eV": 1.29, "counted_from": "the valence band's top", "reference_counted_from": "the Fermi level"}, "ground_state": {"method": "r²SCAN", "program": "our DFT code", "energy_above_hull_meV_per_atom": 0, "magnetic_order": "none"}, "notes_on_the_results": {"notes": ["The remaining notes are on the crystal's structure and ground state.", "Its cell's b ends 6% longer than in the measured structure from which it began, which is beyond the usual error."]}, "run_times": {"this_property": ["Our DFT code, r²SCAN DFPT permittivity and Born charges with their ground state (14 atoms, 192 k-points, further k-points of its own for the field's response): 51 s on 16 vCPUs (AMD EPYC).", "pydefect, image-charge correction: 2 s on 4 vCPUs (AMD EPYC).", "Its runs, timed or not, include those on its reference."]}}